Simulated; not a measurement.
{"formula": "La2NiS", "space_group": "Cmcm", "property": "plasma frequency and Fermi velocity", "method": {"name": "r²SCAN", "program": "The DFT code and BoltzTraP2 26.3.1", "known_error": "In our tests on 28 metals, its plasma frequencies missed the measured ones by 13% in the median and were mostly too high, most of all in the magnets Fe and FeSn, at 1.7 and 2.6 times the measured."}, "notes": ["BoltzTraP2 interpolated the bands from 3383 irreducible k-points. The sums over the Fermi surface are at 300 K, without spin–orbit coupling. The plasma frequency is Drude's, unscreened. All electrons are taken to have one mean free path λ, which isn't calculated. Correlations that make electrons heavier are left out."], "structure": {"cell": {"a": 3.999, "b": 23.523, "c": 4.216}, "sites": [["La", "4c", 0, 0.0631, 0.25], ["La", "4c", 0, 0.3134, 0.25], ["Ni", "4c", 0, 0.4675, 0.25], ["S", "4c", 0, 0.1889, 0.25]], "relaxed_in": "r²SCAN", "starting_structure": "a calculated one from the Alexandria database"}, "values": {"plasma_frequency_eV": 3.09, "rms_fermi_velocity_1e5_m_per_s": 3.5, "resistivity_times_mean_free_path_1e-16_ohm_m2": 19.2, "lowest_plasma_frequency_eV": 1.73, "highest_plasma_frequency_eV": 3.79, "resistivity_times_mean_free_path_along_best_axis_1e-16_ohm_m2": 13.0, "resistivity_times_mean_free_path_along_worst_axis_1e-16_ohm_m2": 51.4}, "ground_state": {"method": "r²SCAN", "program": "dft", "energy_above_hull_meV_per_atom": 48, "magnetic_order": "none"}, "notes_on_the_results": {"notes": ["The plasma frequency is 3.79 eV along c, 3.35 along a and 1.73 along b, with a root mean square of 3.09. On their own k-mesh, these sums have 0.74 states per eV and atom at the Fermi level.", "The resistivity times λ is 13.0 × 10⁻¹⁶ Ω m² along c, 16.7 along a and 51.4 along b, with a harmonic mean of 19.2."]}, "run_times": {"this_property": ["r²SCAN single point with band energies (8 atoms, 240 k-points, bands at 96 k-points): 29 s on 4 vCPUs (AMD EPYC).", "r²SCAN single point with band energies, 7 runs (8 atoms, 240 k-points): from 16 s (bands at 238 k-points) to 44 s (bands at 1,691 k-points) on 16 vCPUs (AMD EPYC), summing to 3.4 min.", "BoltzTraP2, band interpolation and Boltzmann transport, 3 runs (8 atoms, 5 bands): from 3 s (96 irreducible k-points) to 12 s (1,296 irreducible k-points) on 4 vCPUs (AMD EPYC), summing to 18 s.", "BoltzTraP2, band interpolation and Boltzmann transport (8 atoms, 5 bands, 3,383 irreducible k-points): 27 s on 32 vCPUs (AMD EPYC).", "Together these used 72 vCPU-minutes."]}}